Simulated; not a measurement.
{"fragment": "O", "formula": "O", "covered_by": "C6H6*, 3 in the cell, or 1.7 a nm²", "abbreviations": {"C6H6": "benzene, C6H6"}, "face": "Mo(110)", "about": "Part of a network of reactions for the thermal atomic layer deposition of Mo on itself. The slab was cut from the crystal at rev-vdW-DF2's lattice (a = 3.149 Å), and is 6.7 Å thick, with its lowest 50% of atoms held. In rev-vdW-DF2's tests of this slab with Cl, CO and an adatom, a finer k-mesh than the energies' moved an energy of adsorption by up to 0.03 eV (1.5%), a wider cell (where the site was the same) by 0.02 eV (0.8%), and more held layers by 0.02 eV (0.9%), where the percentages are of those energies' mean size. ", "method": "Plane-wave PAW DFT in our DFT code. rev-vdW-DF2 made the structures and vibrations, from starts that learned potentials proposed, and r²SCAN+rVV10, optB88-vdW and RPBE are single points on those structures. optB88-vdW is close kin to rev-vdW-DF2, so their agreement shows little. RPBE has no dispersion, so it binds large fragments too weakly, to the slab and to each other. A star marks what is adsorbed. Energies are electronic, with no zero-point energy unless they say so. PET-MAD ran with D3 dispersion. The slab is Mo100, with its lowest 50 atoms held, in a cell of 1.75 nm² by 22.5 Å, with a dipole correction. Its k-mesh is 2×2 shifted for structures and 3×3 for energies, which are extrapolated from a Gaussian smearing of 0.2 eV. Each energy had a search for lower electronic states. rev-vdW-DF2's also tested for a magnet, and the other methods have spin only where it found one. In a bond or a structure the slab's atoms are marked (s) and the layer's (l), and z is from the slab's highest atom under the layer alone. Atoms count as bonded within 1.22 times the sum of their covalent radii plus 0.1 Å, and hollows of different stacking aren't told apart. Wavenumbers are with the slab held still, so by the reduced mass the stretch of a bond to one of its atoms is too low, by up to about half where that atom is much the lighter. The layer is held still too, so the stretch of a heavy atom's bond to one of its light atoms can be several times too low. The layer's copies are spectators, and whatever the equation names is added to them. Every structure has that same count, which stay whole on the slab but are arranged anew, and its energy is taken against the layer alone, as its own search arranged it, which needn't be the lowest way. What is added can squeeze the spectators into the rest of a small cell, which can cost more than on a wide face at this coverage. Only a metal atom that is added, bare or in a complex, may bond to spectators, and not if one of its ligands is their like. Any other bond to one counts as another species, and so as another step. Whether such a layer would form, or last at a process's temperature, isn't tested here.", "the_layer_alone_in_rev-vdW-DF2": {"copies_by_their_bonds": {"C to 1 Mo (×3); C to 2 Mo (×2); C to 3 Mo": 3}}, "known_errors": ["Against 9 binding energies of H, O and small molecules on Ru, Rh and Ir, derived from measurements, the mean absolute error was 0.33 eV (29% of the mean size) in rev-vdW-DF2, 0.49 (43%) in r²SCAN+rVV10, 0.33 (29%) in optB88-vdW and 0.29 (25%) in RPBE. In rev-vdW-DF2, all of them were too strong. RPBE's error is mostly that of NH₃ and two alkanes, which it binds too weakly or not at all. In rev-vdW-DF2, 7 differences between them of over 0.2 eV (0.61 on average) were 25% off, and 100% had the right sign. So rev-vdW-DF2 missed our pass mark (0.2 eV and 25%, with differences under 50% off and 85% right in sign). Trends between faces are barely tested. No measured case had a halogen, a precursor or a large ligand, or was on Mo or a compound.", "That check is of clean faces. Among spectators only two values were checked, water's binding among O on Ru and CO's barrier to burning among O on Rh (with 0.44 of a layer, against the measured 0.5), and the mean absolute error was 0.18 eV (20% of the mean size) in rev-vdW-DF2, 0.33 (37%) in r²SCAN+rVV10, 0.18 (21%) in optB88-vdW and 0.27 (30%) in RPBE. These are too few for a pass.", "A lower arrangement may exist. A fragment that is no step's reactant has seldom had such a start.", "Of 161 random states and tops on covered faces, a search twice as long from another seed found one lower by over 0.1 eV for 29 (18%), by 1.12 eV at most, and only a higher one for 25. It found one for 1 of the 2 that had none.", "In 14 random cases with no spin in the narrower cells, VASP's r²SCAN+rVV10 gave the saddles' heights over their two ends within 0.008 eV of this program's on average (1.0% of their mean size), and 0.04 eV at worst."], "search": "The learned potential PET-MAD relaxed 69 starts, and then 32 changes to the lowest. Some were set aside, as a spectator broke up (3 starts); it bonded to a spectator (2 starts). Another learned potential relaxed the lowest again. DFT relaxed 4 of the proposed structures.", "reaction": "H2O(g) → O* + H2(g)", "its_energy_eV": {"covered": {"rev-vdW-DF2": -1.86, "r²SCAN+rVV10": -1.97, "optB88-vdW": -1.95, "RPBE": -1.42, "range": "0.55 eV, 31% of their mean size (0.11 eV without RPBE)", "signs": "agree"}, "clean": {"rev-vdW-DF2": -1.82, "r²SCAN+rVV10": -1.92, "optB88-vdW": -1.91, "RPBE": -1.41}}, "rise_from_the_clean_face_eV": {"rev-vdW-DF2": -0.04, "r²SCAN+rVV10": -0.05, "optB88-vdW": -0.04, "RPBE": -0.01, "range": "0.04 eV, of values near zero (0.01 eV without RPBE)", "signs": "too near zero to tell"}, "in_rev-vdW-DF2": {"bonded": "O to 3 Mo", "bonded_on_the_clean_face": "O to 3 Mo", "bonds_to_the_slab_Å": {"O1–Mo(s)": [2.05, 2.06, 2.06]}, "bader_charge_e": -1.1, "work_function_eV": {"the_layer_alone": 3.73, "with_it": 3.74}, "wavenumbers_cm-1": "312 358 480", "to_the_nearest_spectators_Å": ["O1–H(l) 2.70", "O1–H(l) 4.53", "O1–H(l) 4.60"], "structure_Å": "O1 0.00 0.00 1.08; Mo(s) -0.34 -1.66 -0.09; Mo(s) -1.35 0.96 -0.14; Mo(s) 1.43 0.90 -0.08; H(l) -2.27 0.37 2.49; H(l) 2.38 3.54 2.59; H(l) 0.74 -4.42 2.12"}, "notes": ["Some of the clean face's values are from a cell of another width."], "run_times": ["a search for a fragment's layers with the learned potential PET-MAD (172 atoms): 2,164 s on 16 vCPUs (Intel Xeon).", "anneals by molecular dynamics, and relaxations with a learned potential, and not DFT (136 atoms): 90 s on one shared H100.", "relaxations with a learned potential, and not DFT, 2 runs (136 to 137 atoms): 2 s each on one shared H100.", "rev-vdW-DF2 relaxation of a slab in our DFT code, 8 runs (136 to 137 atoms): 185 to 452 s each on 16 vCPUs (AMD EPYC).", "rev-vdW-DF2 single point on a slab in our DFT code, with a search for lower electronic states, 4 runs (136 to 137 atoms): 117 to 1,660 s each on 16 vCPUs (AMD EPYC, Intel Xeon).", "a search for a fragment's poses with the learned potential PET-MAD (101 atoms): 49 s on 16 vCPUs (AMD EPYC).", "a search for a fragment's poses among spectators with the learned potential PET-MAD (137 atoms): 313 s on 16 vCPUs (AMD EPYC).", "r²SCAN+rVV10 single point on a slab in our DFT code, with a search for lower electronic states, 2 runs (136 to 137 atoms): 258 to 572 s each on 16 vCPUs (AMD EPYC, Intel Xeon).", "optB88-vdW single point on a slab in our DFT code, with a search for lower electronic states, 2 runs (136 to 137 atoms): 128 to 295 s each on 16 vCPUs (AMD EPYC, Intel Xeon).", "RPBE single point on a slab in our DFT code, with a search for lower electronic states, 2 runs (136 to 137 atoms): 91 to 175 s each on 16 vCPUs (AMD EPYC, Intel Xeon).", "rev-vdW-DF2 force constants of an adsorbate by finite differences in our DFT code (137 atoms): 217 s on 16 vCPUs (AMD EPYC)."]}